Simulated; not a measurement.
{"formula": "Ba6Bi3O2", "space_group": "I4/mmm", "property": "plasma frequency and Fermi velocity", "method": {"name": "r²SCAN+rVV10", "program": "The DFT code and BoltzTraP2 26.3.1", "known_error": "In our tests on 28 metals, its plasma frequencies missed the measured ones by 13% in the median and were mostly too high, most of all in the magnets Fe and FeSn, at 1.7 and 2.6 times the measured."}, "notes": ["BoltzTraP2 interpolated the bands from 456 irreducible k-points. The sums over the Fermi surface are at 300 K, without spin–orbit coupling. The plasma frequency is Drude's, unscreened. All electrons are taken to have one mean free path λ, which isn't calculated. Correlations that make electrons heavier are left out."], "caution": "The crystal's structure or ground state is in some doubt; see the notes after the results.", "structure": {"cell": {"a": 5.301, "c": 28.404}, "sites": [["Ba", "4e", 0, 0, 0.3052], ["Ba", "8g", 0, 0.5, 0.0857], ["Bi", "2a", 0, 0, 0], ["Bi", "4e", 0, 0, 0.1753], ["O", "4e", 0, 0, 0.3944]], "relaxed_in": "r²SCAN+rVV10", "starting_structure": "a calculated one from the Alexandria database"}, "values": {"plasma_frequency_eV": 1.58, "rms_fermi_velocity_1e5_m_per_s": 2.45, "resistivity_times_mean_free_path_1e-16_ohm_m2": 55.6, "lowest_plasma_frequency_eV": 0.3, "highest_plasma_frequency_eV": 1.92, "resistivity_times_mean_free_path_along_best_axis_1e-16_ohm_m2": 37.5, "resistivity_times_mean_free_path_along_worst_axis_1e-16_ohm_m2": null}, "ground_state": {"method": "r²SCAN+rVV10", "program": "dft", "energy_above_hull_meV_per_atom": 64, "magnetic_order": "none"}, "notes_on_the_results": {"notes": ["The plasma frequency is 1.92 eV in the ab plane and 0.30 along c, with a root mean square of 1.58. On their own k-mesh, these sums have 0.58 states per eV and atom at the Fermi level.", "The resistivity times λ is 37.5 × 10⁻¹⁶ Ω m² in the ab plane and 1700 along c, with a harmonic mean of 55.6. A product of over 999 isn't given as a value, since it is only rough, and the k-mesh's noise can make it far too low.", "The remaining notes are on the crystal's structure and ground state.", "Spin–orbit coupling takes the ground state's density of states at the Fermi level from 0.54 to 0.36 per eV per atom. So large a change may come from a sharp peak, and is then unreliable."]}, "run_times": {"this_property": ["r²SCAN+rVV10 single point with band energies, 7 runs (11 atoms, 128 k-points): from 8 s (bands at 30 k-points) to 31 s (bands at 320 k-points) on 16 vCPUs (AMD EPYC), summing to 2.6 min.", "BoltzTraP2, band interpolation and Boltzmann transport, 4 runs (11 atoms, 6 bands): from 2 s (30 irreducible k-points) to 3 s (456 irreducible k-points) on 4 vCPUs (Intel Xeon), summing to 9 s.", "Together these used 42 vCPU-minutes."]}}